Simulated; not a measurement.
{"formula": "SrTe3", "space_group": "P-42_1m", "property": "band gap under pressure", "method": {"name": "r²SCAN+rVV10, from cells of slightly less and more volume with the shape and atoms relaxed, at 0 K", "program": "dft", "known_error": "In our tests of r²SCAN on nine mostly stiff crystals without moments, the gap's dE/d ln V was on average 1.0 eV from the measured one and its dE/dP 7 meV per GPa, though a soft crystal's error per GPa can be many times that."}, "notes": ["The slopes leave out spin–orbit coupling, which can change them.", "The remaining notes are on the crystal's structure and ground state.", "Without spin–orbit coupling, a narrow gap in r²SCAN+rVV10 of a compound of Sb, Te, Hg or Tl can be too wide as well as too narrow."], "caution": "Some of these results are doubtful; see the notes after them.", "structure": {"cell": {"a": 7.855, "c": 4.247}, "sites": [["Sr", "2a", 0, 0, 0], ["Te", "2c", 0, 0.5, 0.1134], ["Te", "4e", 0.2051, 0.7051, 0.5033]], "relaxed_in": "r²SCAN+rVV10", "starting_structure": "a calculated one from the Alexandria database"}, "values": {"gap_slope_with_pressure_meV_per_GPa": -42.2, "gap_slope_with_log_volume_eV": 1.39, "least_direct_gap_slope_with_log_volume_eV": null, "hydrostatic_bulk_modulus_GPa": 33.0}, "ground_state": {"method": "r²SCAN+rVV10", "program": "dft", "energy_above_hull_meV_per_atom": 72, "band_gap_eV": 0.85, "band_gap_with_spin_orbit_eV": 0.88, "magnetic_order": "none"}, "notes_on_the_results": {"notes": ["With 2% less and more volume (steps of 0.02 in ln V), and the shape and atoms relaxed, the pressure changes by +0.70 and −0.62 GPa, which is a bulk modulus of 33.0 GPa. Each 1% of volume changes a by 0.31% and c by 0.37%.", "The r²SCAN+rVV10 gap changes by −28 meV when squeezed and by +28 meV when stretched, so dE/d ln V is 1.39 eV and dE/dP is −42.2 meV per GPa.", "The least direct gap changes by −30 meV when squeezed and by +18 meV when stretched. Those make no single slope. The squeezed side alone gives a dE/d ln V of 1.51 eV and the stretched side 0.88, and neither counts as a result."]}, "run_times": {"this_property": ["r²SCAN+rVV10 relaxation in a fixed cell, 5 runs (8 atoms, 160 k-points): from 6 s (1 step) to 17 s (2 steps) on 16 vCPUs, summing to 55 s.", "r²SCAN+rVV10 single point with band energies, 3 runs (8 atoms, bands at 33 k-points): from 10 s (32 k-points) to 12 s (80 k-points) on 4 vCPUs (AMD EPYC), summing to 33 s.", "Together these used 17 vCPU-minutes."]}}